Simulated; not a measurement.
{"formula": "Sr3Si2B6O16", "space_group": "P-1", "property": "relaxed structure and formation energy", "method": {"name": "r²SCAN", "program": "dft", "known_error": "On oxides and halides in our tests, it missed measured formation enthalpies by 0.07 eV per atom and volumes by 1% on average. Its competing phases and elements may have used one too. Put on one zero, their energies agreed within 0.13 meV per atom in nine of ten, but about one magnetic run in fifty ended in another state."}, "notes": ["A learned potential took the relaxation's first steps, and DFT finished it. No distortion of lower symmetry was looked for, except any that an order of spins or orbitals brings, so the crystal may be unstable against one.", "The hull is built from a list of measured and predicted phases of these elements, in the same method. Most of those were relaxed by a learned potential and then loosely by DFT, which in a few left the potential's cell as it was.", "A label such as Sr1 counts that element's sites, in the structure's order.", "Our list of phases has no other structure of this formula, so none was compared.", "The gap in r²SCAN is typically 20 to 30% too narrow, by our tests."], "values": {"formation_energy_eV_per_atom": -2.97, "energy_above_hull_meV_per_atom": 0, "cohesive_energy_eV_per_atom": 6.57, "band_gap_eV": 6.52, "gap_is_direct": false, "least_direct_gap_eV": 6.66, "density_g_per_cm3": 3.72, "volume_Å3_per_atom": 10.58, "magnetic_order": "none", "dimensions_of_bonding": 3, "is_polar": false, "nearest_neighbours_Å": {"B–O": 1.34, "Si–O": 1.62, "Sr–O": 2.52}, "neighbours": {"Sr1": "8 O at 2.52 to 2.76 Å [4 more O at 3.35 to 3.37 Å]", "Sr2": "9 O at 2.55 to 3.10 Å [1 more O at 3.20 Å]", "Si": "4 O (2 at 1.62 and 2 at 1.63 Å) [SiO₄ tetrahedron, angles 106 to 114°]", "B1 and B2": "4 O at 1.44 to 1.50 Å", "B3": "3 O (1 at 1.34, 1 at 1.39 and 1 at 1.40 Å)", "O1, O3 and O8": "1 B at 1.47 to 1.49 Å, 1 Si at 1.62 to 1.63 Å (B–O–Si 125 to 136°) and 1 Sr at 2.63 to 2.66 Å", "O2": "1 B at 1.34 Å and 3 Sr (1 at 2.52, 1 at 2.55 and 1 at 2.56 Å)", "O4": "1 B at 1.50 Å, 1 Si at 1.63 Å (B–O–Si 122°) and 2 Sr at 2.76 and 2.88 Å", "O5": "2 B at 1.44 and 1.46 Å (126° apart) and 1 Sr at 2.57 Å", "O6": "2 B at 1.40 and 1.48 Å (116° apart) and 2 Sr at 2.64 and 3.10 Å", "O7": "2 B at 1.39 and 1.48 Å (125° apart) and 2 Sr at 2.68 and 2.73 Å"}, "shortest_distances_of_other_pairs_Å": {"Sr–B": 3.13, "Si–Si": 3.56, "Sr–Si": 3.57, "Sr–Sr": 3.98}, "lowest_mixture_of_other_formulas": [{"formula": "SrB4O7", "space_group": "Pmn2_1", "share_of_atoms": 0.593, "formation_energy_eV_per_atom": -2.823, "structure_is_from": "the Materials Project"}, {"formula": "SrSiO3", "space_group": "C2/c", "share_of_atoms": 0.247, "formation_energy_eV_per_atom": -3.271, "structure_is_from": "the Materials Project"}, {"formula": "SrSi2B2O8", "space_group": "Pnma", "share_of_atoms": 0.161, "formation_energy_eV_per_atom": -3.0, "structure_is_from": "the Materials Project"}], "energy_above_that_mixture_meV_per_atom": -8}, "structure": {"cell": {"a": 4.943, "b": 7.312, "c": 8.329, "alpha": 76.55, "beta": 77.62, "gamma": 89.26}, "sites": [["Sr", "1a", 0, 0, 0], ["Sr", "2i", 0.0981, 0.5931, 0.7495], ["Si", "2i", 0.2894, 0.1855, 0.5538], ["B", "2i", 0.2775, 0.7434, 0.3068], ["B", "2i", 0.4667, 0.0867, 0.246], ["B", "2i", 0.4659, 0.3121, 0.9624], ["O", "2i", 0.0243, 0.3008, 0.6222], ["O", "2i", 0.1903, 0.3229, 0.9865], ["O", "2i", 0.2757, 0.1775, 0.363], ["O", "2i", 0.2866, 0.9794, 0.6822], ["O", "2i", 0.3332, 0.9352, 0.2039], ["O", "2i", 0.3628, 0.6109, 0.1963], ["O", "2i", 0.403, 0.7723, 0.909], ["O", "2i", 0.4226, 0.7069, 0.4483]], "relaxed_in": "r²SCAN", "before_relaxation": {"source": "a guess, made by putting other elements into another crystal's structure, and relaxing or resizing it with learned potentials", "space_group": "P-1", "cell": {"a": 4.943, "b": 7.326, "c": 8.335, "alpha": 76.54, "beta": 77.57, "gamma": 89.35}, "sites": [["Sr", "1a", 0, 0, 0], ["Sr", "2i", 0.0996, 0.5943, 0.7505], ["Si", "2i", 0.2933, 0.1876, 0.5536], ["B", "2i", 0.2727, 0.7424, 0.3077], ["B", "2i", 0.4641, 0.0853, 0.2472], ["B", "2i", 0.4665, 0.3108, 0.9624], ["O", "2i", 0.0294, 0.3032, 0.6231], ["O", "2i", 0.1911, 0.3226, 0.9871], ["O", "2i", 0.2771, 0.1798, 0.3631], ["O", "2i", 0.2898, 0.9813, 0.6811], ["O", "2i", 0.3265, 0.9348, 0.2069], ["O", "2i", 0.3617, 0.6115, 0.1961], ["O", "2i", 0.4034, 0.776, 0.9094], ["O", "2i", 0.4164, 0.7063, 0.4499]]}}, "notes_on_the_results": {"notes": ["Through its 8 O, Sr1 shares faces with 2 Sr, edges with 2 B, and corners with 2 Sr, 2 Si and 8 B. Through its 9 O, Sr2 shares a face with 1 Sr, edges with 1 Sr and 3 B, and corners with 3 Sr, 4 Si and 6 B. Through its 4 O, Si shares corners with 5 Sr and 4 B. Through its 4 O, B1 shares an edge with 1 Sr, and corners with 3 Sr, 2 Si and 2 B (B–O–B 116 to 126°). Through its 4 O, B2 shares edges with 2 Sr, and corners with 2 Sr, 2 Si and 2 B (B–O–B 125 to 126°). Through its 3 O, B3 shares an edge with 1 Sr, and corners with 5 Sr and 2 B (B–O–B 116 to 125°).", "The formation energy is relative to fcc Sr (ferromagnetic in r²SCAN, unlike the real metal; the moments lower that metal by about 8 meV per Sr atom), diamond Si, α-rhombohedral B and O₂ molecules.", "The relaxed crystal is itself among the listed phases, one built by analogy with a form of Sr₃Ge₂B₆O₁₆.", "No moments survive from a start with parallel spins.", "The band gap is indirect, from a point near k = (−0.4, 0.06, 0.2) to Γ. The least direct gap lies at Γ. Here k is in the reciprocal axes of the conventional cell."]}, "run_times": {"relaxation_and_ground_state": ["The learned potential PET-MAD, first guess at the structure, which DFT may not use (27 atoms): 21 s on 4 vCPUs (AMD EPYC).", "r²SCAN single point, 2 runs (27 atoms): 10 s (40 k-points, spin-polarised) and 13 s (144 k-points) on 16 vCPUs (AMD EPYC).", "r²SCAN relaxation (27 atoms, 40 k-points, 5 steps): 14 s on 16 vCPUs (AMD EPYC).", "r²SCAN single point with band energies, 2 runs (27 atoms, 40 k-points): 9 s (bands at 30 k-points) and 19 s (bands at 154 k-points) on 16 vCPUs (AMD EPYC).", "Together these used 19 vCPU-minutes."]}}